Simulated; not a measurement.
{"molecule": "AgH", "what": "How silver monohydride ionises, takes up an electron and breaks into ions, in the gas", "formula": "HAg", "about": "Each species is calculated as one molecule in vacuum, in its lowest form found. Molecules are chosen to fill series, and some have never been made.", "series": ["The ions of MH, in the gas", "The ions of AgX, in the gas", "Ions by the loss of H from MH, in the gas", "Ions by the loss of X from AgX, in the gas"], "method": {"program": "PySCF 2.15.1, with density fitting. Our own code converges most of its orbitals, by direct minimisation, moves the atoms, and does some of its sums in a faster order.", "structures": "Relaxed in ωB97X-D3(BJ) and def2-TZVP (def2-SVP on C and H past 12 atoms), with core potentials beyond Kr, and with diffuse s and p functions for an anion. Differences of its forces gave the harmonic vibrations. Hirshfeld's charges and spins rest on spherical, spin-restricted Hartree–Fock atoms in their ground configurations, with fractional fillings.", "search": "A neutral's shapes, conformers and spins were searched with the learned potential OrbMol-v2, and then with DFT. Each ion was relaxed in its likely spins, first in def2-SVP, from the neutral's structure, from forms that the potential proposed and, with up to 8 atoms, from stretched and bent ones. It's the lowest form that any start reached, even if its bonds changed. Other isomers weren't searched for, and may lie lower.", "energies": "Differences of single points on those structures, with all electrons and scalar relativity (X2C), in x2c-TZVPPall with diffuse s, p and d functions (on H, x2c-TZVPall with a diffuse s). Each electronic state is the lowest found in ωB97X-D3(BJ), and the other methods start from it. Open shells are unrestricted, and so is a singlet where that was found to lower it. The main method is ωB97M-V, whose VV10 term is added after convergence, and B2GP-PLYP is a double hybrid. Each species has the spin that is lowest in ωB97M-V, unless all three other functionals put another lower. PBE0, and r²SCAN more so, tend to spread a hole or an extra electron too widely, which makes such ions too stable. An anion counts only if it holds its electron, in ωB97M-V and at its own structure, since the energy of one that doesn't depends on the basis.", "CCSD(T)": "On BHandHLYP's determinant of the same state, in x2c-QZVPPall with diffuse s to f functions (on H, x2c-TZVPPall with diffuse s and p). The empty orbitals are cut to the natural ones with fillings over about 10⁻⁴, and MP2 adds the rest. The valence is correlated, with the outer core of groups 1 to 12 and the filled d shell of groups 13 and 14. It isn't extrapolated to a complete basis.", "shared_terms": "Every method's value includes the same spin–orbit shift, from two-component X2C with Boettger's screening, in a split-valence basis, with 30% exact and 70% non-collinear Slater exchange, whose spin part is scaled where a transition metal's spin would otherwise change. In tests that scaling itself lowered a state by up to 0.14 eV (2% of an ionisation energy), and which states had it isn't recorded. The shift can also miss much of a degenerate level's lowering, which matters most in small radicals of heavy metals. Adiabatic values and thresholds are for 0 K, with the same unscaled zero-point energies. Vertical ones have none. An affinity is positive where the anion lies below the neutral.", "neutrals_whose_search_was_refined_in_PBE0-D3(BJ)_in_dft": ["AgH"]}, "checks_against_measurements": ["On 24 measured vertical ionisation energies of transition metals' compounds (d⁰ and d¹⁰ halides and oxides, metallocenes and two carbonyls), ωB97M-V is off by a mean of 0.22 eV (2.3%), which passes the limit of 5% that was set beforehand, as do its trends. It had no case like this one, so this counts as unchecked.", "On 23 measured adiabatic ionisation energies of transition metals' compounds (small oxides, carbonyls, Cp compounds and three monofluorides), ωB97M-V is off by a mean of 0.22 eV (2.9%), which passes the limit of 5% that was set beforehand, as do its trends. It had no case like this one, so this counts as unchecked.", "On 36 measured adiabatic electron affinities of transition metals' compounds (mostly oxides and carbonyls, with only two halides), ωB97M-V is off by a mean of 0.20 eV (9.8%), which passes the limit of 12% that was set beforehand, as do its trends. It had no case like this one, so this counts as unchecked.", "On 14 measured vertical detachment energies (two thirds of them of metal halides' closed-shell anions), ωB97M-V is off by a mean of 0.13 eV (2.7%), but that is too few to judge. It gave no value for 1 more. Its mean signed error is -2.0%, and its largest is 0.22 eV. Its differences between related molecules are 17% off, and 5 of the 5 that are clearly not zero have the right sign. The other methods' mean errors are PBE0-D3(BJ) 11.1% on 14, r²SCAN-D4 15.0% on 14, B2GP-PLYP-D3(BJ) 5.4% on 14, CCSD(T) 1.2% on 14.", "On 16 measured thresholds of dissociative ionisation (of halomethanes, three hydrides and three carbonyls), ωB97M-V is off by a mean of 0.25 eV (2.1%), which passes the limit of 3% that was set beforehand, as do its trends. It had no case like this one, so this counts as unchecked.", "Vertical affinities and the other thresholds have no check of their own."], "check_of_the_search": "120 of these molecules, of up to 25 atoms, were drawn at random and calculated again from other starts, with twice the search. Of 63 main-group ones, 59 kept their ionisation energies and adiabatic affinity within 0.05 eV (about 0.5% of an ionisation energy), and in 1 a value changed by over 0.2 eV or only one search found the ion. Of 57 with a transition metal, 54 kept their ionisation energies and adiabatic affinity within 0.05 eV (about 0.5% of an ionisation energy), and in none a value changed by over 0.2 eV or only one search found the ion.", "check_in_a_second_code": "Psi4 1.11 repeated ωB97M-V's single points for 56 small molecules drawn at random, from its own first guess and with no search for the electronic state. Of 99 adiabatic ionisation energies and affinities, 88 agree within 0.02 eV (about 0.2% of an ionisation energy, or 1% of an affinity), and 9 differ by over 0.1 eV. In 8 of those Psi4's total energies are the higher, as they would be if it stopped in a higher state. The median difference is 0.3 meV. ", "ionisation": {"vertical_ionisation_energy": {"eV": {"ωB97M-V": 9.25, "PBE0-D3(BJ)": 9.27, "r²SCAN-D4": 9.34, "B2GP-PLYP-D3(BJ)": 9.28, "CCSD(T)": 9.37}, "agreement": "They agree on its sign, and span 0.12 eV (1% of ωB97M-V's).", "of_which_eV": {"spin–orbit": 0.0}}, "adiabatic_ionisation_energy": {"eV": {"ωB97M-V": 9.2, "PBE0-D3(BJ)": 9.22, "r²SCAN-D4": 9.3, "B2GP-PLYP-D3(BJ)": 9.23, "CCSD(T)": 9.33}, "agreement": "They agree on its sign, and span 0.13 eV (1% of ωB97M-V's).", "of_which_eV": {"zero-point": -0.04, "spin–orbit": 0.0}}, "the_ion's_relaxation_from_the_neutral's_structure_in_ωB97M-V_eV": -0.01, "the_orbital_that_is_emptied_in_ωB97M-V": {"percent_on": {"H 1s": 45, "Ag 5s": 37, "Ag 4d": 14}, "rms_radius_Å": 1.5, "without_that_electron_it_is_a": "doublet"}}, "attachment": {"vertical_electron_affinity": {"eV": {"ωB97M-V": 0.4, "PBE0-D3(BJ)": 0.54, "r²SCAN-D4": 0.62, "B2GP-PLYP-D3(BJ)": 0.47, "CCSD(T)": 0.5}, "agreement": "They agree on its sign, and span 0.22 eV (55% of ωB97M-V's).", "of_which_eV": {"spin–orbit": 0.0}}, "adiabatic_electron_affinity": {"eV": {"ωB97M-V": 0.46, "PBE0-D3(BJ)": 0.59, "r²SCAN-D4": 0.66, "B2GP-PLYP-D3(BJ)": 0.51, "CCSD(T)": 0.54}, "agreement": "They agree on its sign, and span 0.20 eV (43% of ωB97M-V's).", "of_which_eV": {"zero-point": 0.02, "spin–orbit": 0.0}}, "anion's_vertical_detachment_energy": {"eV": {"ωB97M-V": 0.47, "PBE0-D3(BJ)": 0.61, "r²SCAN-D4": 0.69, "B2GP-PLYP-D3(BJ)": 0.54, "CCSD(T)": 0.57}, "agreement": "They agree on its sign, and span 0.22 eV (47% of ωB97M-V's).", "of_which_eV": {"spin–orbit": 0.0}}, "the_ion's_relaxation_from_the_neutral's_structure_in_ωB97M-V_eV": -0.04, "the_extra_electron's_orbital_in_the_relaxed_anion_in_ωB97M-V": {"percent_on": {"Ag 5s": 48, "H 1s": 21, "beyond the free atoms' filled and partly filled shells": 30}, "rms_radius_Å": 2.6, "without_that_electron_it_is_a": "singlet"}}, "breaking": {"a_threshold_is": "The least energy that an electron has to bring, for two parts at rest in their lowest forms. An ion can appear later than that, since no barrier or rate of breaking is calculated, and attachment happens only at the molecule's resonances, which aren't calculated either. A negative threshold means that the step gives out energy. To break a bond into neutrals or an ion pair, an electron usually has to excite the molecule first, which can take several eV more than the energy given. Only the breaks that are listed were calculated, and another, such as one within a ligand or the loss of H2 or HX, may need less.", "breaks": [{"parts": [{"species": "Ag", "name": "silver atom", "spins": {"Ag": "doublet", "Ag⁺": "singlet", "Ag⁻": "singlet"}, "in_ωB97M-V_eV": {"adiabatic ionisation energy": 7.26, "adiabatic electron affinity": 1.09}}, {"species": "H", "name": "hydrogen atom", "spins": {"H": "doublet", "H⁺": "singlet", "H⁻": "singlet"}, "in_ωB97M-V_eV": {"adiabatic ionisation energy": 13.45, "adiabatic electron affinity": 0.76}}], "thresholds": [{"bond dissociation energy at 0 K": "AgH → Ag + H", "eV": {"ωB97M-V": 2.37, "PBE0-D3(BJ)": 2.17, "r²SCAN-D4": 2.33, "B2GP-PLYP-D3(BJ)": 2.15, "CCSD(T)": 2.29}, "agreement": "They agree on its sign, and span 0.22 eV (9% of ωB97M-V's).", "of_which_eV": {"zero-point": -0.11, "spin–orbit": 0.0}}, {"dissociative ionisation": "e⁻ + AgH → Ag⁺ + H + 2 e⁻", "eV": {"ωB97M-V": 9.64, "PBE0-D3(BJ)": 9.8, "r²SCAN-D4": 10.12, "B2GP-PLYP-D3(BJ)": 9.71, "CCSD(T)": 9.85}, "agreement": "They agree on its sign, and span 0.48 eV (5% of ωB97M-V's).", "of_which_eV": {"zero-point": -0.11, "spin–orbit": 0.01}, "dissociation_energy_of_AgH⁺_into_these_in_ωB97M-V_eV": 0.44}, {"dissociative ionisation": "e⁻ + AgH → Ag + H⁺ + 2 e⁻", "eV": {"ωB97M-V": 15.82, "PBE0-D3(BJ)": 15.8, "r²SCAN-D4": 15.94, "B2GP-PLYP-D3(BJ)": 15.73, "CCSD(T)": 15.89}, "agreement": "They agree on its sign, and span 0.21 eV (1% of ωB97M-V's).", "of_which_eV": {"zero-point": -0.11, "spin–orbit": 0.0}, "dissociation_energy_of_AgH⁺_into_these_in_ωB97M-V_eV": 6.63}, {"dissociative attachment": "e⁻ + AgH → Ag⁻ + H", "eV": {"ωB97M-V": 1.28, "PBE0-D3(BJ)": 1.05, "r²SCAN-D4": 1.11, "B2GP-PLYP-D3(BJ)": 1.0, "CCSD(T)": 1.01}, "agreement": "They agree on its sign, and span 0.28 eV (22% of ωB97M-V's).", "of_which_eV": {"zero-point": -0.11, "spin–orbit": 0.0}, "dissociation_energy_of_AgH⁻_into_these_in_ωB97M-V_eV": 1.75}, {"dissociative attachment": "e⁻ + AgH → Ag + H⁻", "eV": {"ωB97M-V": 1.61, "PBE0-D3(BJ)": 1.58, "r²SCAN-D4": 1.65, "B2GP-PLYP-D3(BJ)": 1.65, "CCSD(T)": 1.57}, "agreement": "They agree on its sign, and span 0.08 eV (5% of ωB97M-V's).", "of_which_eV": {"zero-point": -0.11, "spin–orbit": 0.0}, "dissociation_energy_of_AgH⁻_into_these_in_ωB97M-V_eV": 2.07}, {"ion pair": "e⁻ + AgH → Ag⁺ + H⁻ + e⁻", "eV": {"ωB97M-V": 8.87, "PBE0-D3(BJ)": 9.21, "r²SCAN-D4": 9.45, "B2GP-PLYP-D3(BJ)": 9.2, "CCSD(T)": 9.13}, "agreement": "They agree on its sign, and span 0.58 eV (7% of ωB97M-V's).", "of_which_eV": {"zero-point": -0.11, "spin–orbit": 0.01}}]}], "notes": ["In ωB97M-V the lowest dissociative ionisation here is e⁻ + AgH → Ag⁺ + H + 2 e⁻, at 9.64 eV. It's the lowest in the other methods too.", "In ωB97M-V the lowest dissociative attachment here is e⁻ + AgH → Ag⁻ + H, at 1.28 eV. It's the lowest in the other methods too."]}, "structures": [{"species": "AgH", "spin": "singlet", "in_ωB97X-D3(BJ)": {"parts": [{"part": "Ag", "count": 1, "Hirshfeld_charge_e": 0.16}, {"part": "H", "count": 1, "distances_Å": {"Ag–H": 1.628}, "Hirshfeld_charge_e": -0.16}], "zero_point_energy_eV": 0.11, "harmonic_wavenumbers_cm⁻¹": "1778", "atoms_Å": "Ag 0.000 0.000 0.000; H -0.021 0.576 1.522"}}, {"species": "AgH⁺", "spin": "doublet", "⟨S²⟩_in_ωB97M-V": 0.76, "starts_relaxed": {"by DFT": 4}, "in_ωB97X-D3(BJ)": {"parts": [{"part": "Ag", "count": 1, "Hirshfeld_charge_e": 0.89, "Hirshfeld_spin": 0.5}, {"part": "H", "count": 1, "distances_Å": {"Ag–H": 1.696}, "Hirshfeld_charge_e": 0.11, "Hirshfeld_spin": 0.5}], "zero_point_energy_eV": 0.068, "harmonic_wavenumbers_cm⁻¹": "1092", "atoms_Å": "Ag 0.000 0.000 0.000; H -0.052 0.636 1.572"}}, {"species": "AgH⁻", "spin": "doublet", "⟨S²⟩_in_ωB97M-V": 0.75, "starts_relaxed": {"by DFT": 4}, "in_ωB97X-D3(BJ)": {"parts": [{"part": "Ag", "count": 1, "Hirshfeld_charge_e": -0.7, "Hirshfeld_spin": 0.9}, {"part": "H", "count": 1, "distances_Å": {"Ag–H": 1.713}, "Hirshfeld_charge_e": -0.3, "Hirshfeld_spin": 0.1}], "zero_point_energy_eV": 0.088, "harmonic_wavenumbers_cm⁻¹": "1418", "atoms_Å": "Ag 0.000 0.000 0.000; H -0.013 0.594 1.607"}}], "run_times": ["ωB97X-D3(BJ) relaxations of a neutral species, with its vibrations, and its single points in four functionals and with spin–orbit coupling, and its ions at that structure, its Hartree–Fock orbitals and its dipole in small fields, in PySCF, 3 runs (1 to 2 atoms): 6 to 82 s each on 4 vCPUs (AMD EPYC).", "CCSD(T) in a quadruple-zeta basis, in PySCF, 9 runs (1 to 2 atoms): 4 to 82 s each on 4 vCPUs (AMD EPYC).", "ωB97X-D3(BJ) relaxations of a cation, with its vibrations, and its single points in four functionals and with spin–orbit coupling, in PySCF, 3 runs (1 to 2 atoms): 4 to 52 s each on 4 vCPUs (AMD EPYC).", "ωB97X-D3(BJ) relaxations of an anion, with its vibrations, and its single points in four functionals and with spin–orbit coupling, in PySCF, 3 runs (1 to 2 atoms): 4 to 71 s each on 4 vCPUs (AMD EPYC)."]}